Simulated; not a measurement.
{"formula": "La3Au2", "space_group": "I4/mmm", "property": "Mössbauer parameters", "of": {"nucleus": "197Au"}, "method": {"name": "r²SCAN", "program": "dft", "known_error": "Those of linear gold(I) were 11 to 38% too small, and those of square-planar gold(III) up to 1.9 mm/s off, most of all where the measured one is near zero. These runs use the DFT code's usual PAW data, as the ground state did."}, "notes": ["The hyperfine field rests on the calculated magnetic order, leaves out its orbital and dipolar parts, which can be as large, and isn't given as a value. It has hardly been tested at this nucleus, and may be several times off.", "Spin–orbit coupling is left out, which can move the gradients at and beside Au. In our tests it moved some heavy elements' by next to nothing, and Bi's in Bi₂Se₃ by over half.", "The gradients are those of the magnetic state, whose order, uneven filling of the orbitals or slight distortion can give a site a gradient or an asymmetry that the structure's symmetry forbids.", "The line was fitted to shifts from −1.47 to +2.45 mm/s, so one outside that range may be further off.", "The remaining notes are on the crystal's structure and ground state.", "r²SCAN can give a metal moments that are too large, or that the real one lacks, and can choose the wrong order."], "caution": "The crystal's structure or ground state is in some doubt; see the notes after the results.", "structure": {"cell": {"a": 3.81, "c": 20.286}, "sites": [["La", "2a", 0, 0, 0], ["La", "4e", 0, 0, 0.1802], ["Au", "4e", 0, 0, 0.405]], "relaxed_in": "r²SCAN", "starting_structure": "a calculated one from the Alexandria database"}, "values": {"sites": {"Au": {"isomer_shift_mm_per_s": null, "quadrupole_splitting_mm_per_s": -0.54, "Vzz_1e21_V_per_m2": -5.09, "asymmetry": 0, "Vzz_axis": "along c", "contact_hyperfine_field_T": null}}}, "ground_state": {"method": "r²SCAN", "program": "dft", "energy_above_hull_meV_per_atom": 60, "magnetic_order": "antiferromagnetic"}, "notes_on_the_results": {"notes": ["The parameters are for atoms at rest. Velocities are for the γ ray of 77.3 keV. The splitting has the sign of eQVzz, for the ground level's tabulated quadrupole moment Q of +547 mb (Stone, IAEA, INDC(NDS)-0833, 2021).", "At Au the isomer shift comes out as +6.71 mm/s.", "At Au the calculation gives a contact hyperfine field of size 19.5 T.", "By Löwdin's projections in the DFT code, Au's d orbitals hold 9.59 electrons, and dxy + dx²−y² − (dxz + dyz)/2 − dz² is −0.01, with z along the axis of Vzz. These counts move charge from anions to cations, so they compare only between sites with like neighbours, and to about 0.03 electron. A positive imbalance makes Vzz more positive, but uneven p orbitals, which aren't counted, often outweigh it.", "The isomer shift is against a source in Pt, from the density at the nucleus by a straight line that is fitted to the measured shifts of 12 sites. It misses those by nearly a fifth of their range, so the shift isn't given as a value.", "The remaining notes are on the crystal's structure and ground state.", "Another structure of this formula, one built by analogy with a form of Y₃Au₂, in space group P4/mbm, lies 24 meV per atom below the crystal."]}, "run_times": {"this_property": ["r²SCAN single point with electric field gradients (10 atoms, 1,350 k-points, spin-polarised): 71 s on 16 vCPUs (Intel Xeon).", "r²SCAN single point with electric field gradients on a coarser k-mesh as a check (10 atoms, 676 k-points, spin-polarised): 5.9 min on 4 vCPUs (Intel Xeon).", "r²SCAN single point (10 atoms, 392 k-points, spin-polarised): 56 s on 16 vCPUs (Intel Xeon).", "Together these used 58 vCPU-minutes."]}}